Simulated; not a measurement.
{"formula": "Li4CdZnSn2", "space_group": "P-4m2", "property": "band gap", "method": {"name": "HSE06, without phonons or spin–orbit coupling, but for the values that name the coupling", "program": "dft", "known_error": "In our tests HSE06 closed several narrow gaps, of up to 0.3 eV, and an optical one of 0.75 eV. A zero can also be false where the real crystal has a lower symmetry."}, "caution": "The crystal's structure or ground state is in some doubt; see the notes after the results.", "structure": {"cell": {"a": 4.669, "c": 6.643}, "sites": [["Li", "1a", 0, 0, 0], ["Li", "1c", 0.5, 0.5, 0.5], ["Li", "2g", 0, 0.5, 0.2647], ["Cd", "1b", 0.5, 0.5, 0], ["Zn", "1d", 0, 0, 0.5], ["Sn", "2g", 0, 0.5, 0.7364]], "relaxed_in": "r²SCAN", "starting_structure": "a calculated one from the Open Quantum Materials Database"}, "values": {"band_gap_eV": 0.0, "band_gap_with_spin_orbit_eV": 0.0}, "ground_state": {"method": "r²SCAN", "program": "dft", "energy_above_hull_meV_per_atom": 9, "band_gap_eV": 0.0, "band_gap_with_spin_orbit_eV": 0.0, "magnetic_order": "none"}, "notes_on_the_results": {"notes": ["The valence and conduction bands overlap, by at least 0.04 eV.", "When HSE06 is made self-consistent with spin–orbit coupling, any gap is still under 0.05 eV.", "The remaining notes are on the crystal's structure and ground state.", "The ground state's bands, in r²SCAN, touch or overlap only slightly, and that functional can close a real gap."]}, "run_times": {"this_property": ["HSE06 single point with band energies (8 atoms, 108 k-points, bands at 8 k-points): 23 s on 16 vCPUs (Intel Xeon).", "HSE06+SOC single point with band energies (8 atoms, 108 k-points, bands at 1 k-point): 94 s on 16 vCPUs (Intel Xeon).", "Together these used 31 vCPU-minutes."]}}